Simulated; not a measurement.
{"formula": "SrPd4Bi", "space_group": "F-43m", "property": "plasma frequency and Fermi velocity", "method": {"name": "r²SCAN", "program": "The DFT code and BoltzTraP2 26.3.1", "known_error": "In our tests on 28 metals, its plasma frequencies missed the measured ones by 13% in the median and were mostly too high, most of all in the magnets Fe and FeSn, at 1.7 and 2.6 times the measured."}, "notes": ["BoltzTraP2 interpolated the bands from 165 irreducible k-points. The sums over the Fermi surface are at 300 K, without spin–orbit coupling. The plasma frequency is Drude's, unscreened. All electrons are taken to have one mean free path λ, which isn't calculated. Correlations that make electrons heavier are left out."], "caution": "The crystal's structure or ground state is in some doubt; see the notes after the results.", "values": {"plasma_frequency_eV": 3.49, "rms_fermi_velocity_1e5_m_per_s": 3.04, "resistivity_times_mean_free_path_1e-16_ohm_m2": 14.0}, "structure": {"cell": {"a": 7.758}, "sites": [["Sr", "4a", 0, 0, 0], ["Pd", "16e", 0.6245, 0.6245, 0.6245], ["Bi", "4c", 0.25, 0.25, 0.25]], "relaxed_in": "r²SCAN", "starting_structure": "a calculated one from the Alexandria database"}, "ground_state": {"method": "r²SCAN", "program": "dft", "energy_above_hull_meV_per_atom": 107, "magnetic_order": "none"}, "notes_on_the_results": {"notes": ["On their own k-mesh, these sums have 0.98 states per eV and atom at the Fermi level.", "The remaining notes are on the crystal's structure and ground state.", "Spin–orbit coupling takes the ground state's density of states at the Fermi level from 0.95 to 0.75 per eV per atom. So large a change may come from a sharp peak, and is then unreliable."]}, "run_times": {"this_property": ["r²SCAN single point with band energies, 5 runs (6 atoms, 7×7×7 k-mesh): from 11 s (bands at 165 k-points) to 48 s (bands at 320 k-points) on 4 vCPUs, summing to 2.0 min.", "BoltzTraP2, band interpolation and Boltzmann transport, 3 runs (6 atoms, 4 bands): from 3 s (35 irreducible k-points) to 4 s (165 irreducible k-points) on 4 vCPUs (Intel Xeon), summing to 11 s.", "Together these used 8.6 vCPU-minutes."]}}